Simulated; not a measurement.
{"material": "amorphous Si₆₈B₁₇La₁₅ oxide", "nominal_atomic_percent": {"B": 5.99, "La": 5.28, "O": 64.79, "Si": 23.94}, "how_its_cells_were_made": "The learned potential PET-MAD-S 1.6 cooled 6 melts of about 100 atoms (starting temperature 4200 to 4400 K) at 120 K/ps, with its pressure corrected to DFT's, to 45% of their starting temperature, and then to 300 K in a few ps. VASP, in r²SCAN+rVV10 without spin, then relaxed each glass's atoms and volume at 0 K. Springs kept the hot anions from pairing. So fast a quench leaves more disorder than a real glass has, and the composition may really crystallise or unmix.", "cell": "Number 2 of 6. One cell's values scatter about the glass's.", "atoms_in_the_cell": {"B": 6, "La": 4, "O": 63, "Si": 24}, "structure": {"method": "A learned potential's quench, last relaxed in r²SCAN+rVV10 by our DFT code.", "cubic_cell_side_angstrom": 11.307, "positions_angstrom": {"B": [[5.65, 6.22, 1.42], [5.79, 0.39, 8.34], [6.18, 9.37, 10.06], [10.93, 10.7, 7.24], [1.1, 7.15, 3.56], [9.89, 3.54, 8.84]], "La": [[4.22, 11.29, 5.81], [8.18, 1.29, 6.24], [2.91, 8.44, 0.41], [7.96, 9.01, 7.11]], "O": [[3.85, 3.37, 6.98], [7.11, 5.64, 7.47], [10.85, 4.62, 1.21], [5.94, 5.7, 0.21], [0.97, 2.78, 0.17], [0.17, 8.11, 3.28], [4.77, 9.18, 9.87], [7.72, 10.84, 2.13], [3.63, 5.05, 3.46], [0.38, 0.56, 6.98], [0.86, 1.11, 9.47], [11.13, 9.53, 10.09], [4.95, 7.29, 4.17], [9.15, 7.24, 7.79], [7.04, 8.96, 9.15], [6.96, 3.61, 10.22], [8.28, 4.73, 0.87], [0.82, 7.58, 0.82], [10.24, 9.35, 1.32], [0.34, 9.56, 7.53], [6.47, 1.38, 9.02], [6.4, 11.04, 7.32], [7.99, 10.63, 4.92], [0.87, 5.16, 10.26], [4.82, 2.28, 10.98], [1.58, 3.45, 3.61], [3.21, 11.11, 3.86], [7.18, 1.3, 0.25], [9.01, 10.9, 11.03], [2.53, 5.27, 8.3], [3.44, 2.94, 1.81], [8.23, 4.15, 5.63], [10.18, 2.38, 8.11], [1.91, 4.74, 5.86], [1.4, 2.93, 7.69], [5.66, 4.6, 5.48], [4.01, 2.73, 4.43], [9.19, 4.68, 3.26], [9.37, 4.58, 8.17], [7.31, 6.6, 5.04], [4.21, 9.4, 1.98], [2.34, 9.71, 9.36], [9.07, 2.13, 4.36], [5.67, 10.7, 3.82], [3.86, 9.45, 7.16], [6.49, 10.06, 11.22], [10.16, 3.55, 10.17], [0.18, 0.2, 0.48], [8.0, 6.01, 9.9], [5.85, 1.95, 6.02], [9.66, 6.86, 1.8], [10.81, 3.93, 5.18], [2.44, 7.43, 3.36], [4.72, 0.67, 1.78], [4.37, 6.68, 1.68], [1.06, 7.43, 8.93], [2.67, 0.89, 0.18], [4.45, 0.14, 8.66], [6.59, 6.28, 2.43], [0.67, 5.93, 3.93], [9.59, 10.75, 7.22], [3.11, 6.66, 10.42], [7.21, 8.62, 3.46]], "Si": [[3.82, 6.62, 3.23], [9.49, 5.25, 1.79], [4.89, 3.2, 5.73], [0.4, 1.75, 8.07], [1.16, 1.25, 11.06], [7.6, 11.07, 0.53], [10.89, 7.94, 1.75], [7.08, 5.24, 5.91], [2.43, 4.1, 7.24], [3.86, 9.87, 8.69], [8.47, 5.93, 8.36], [0.87, 9.02, 8.96], [4.34, 10.74, 2.78], [0.9, 4.5, 4.64], [7.24, 10.25, 3.57], [7.3, 5.02, 10.95], [10.47, 10.31, 0.06], [0.08, 4.07, 11.11], [1.93, 6.15, 9.53], [9.35, 3.68, 4.51], [6.35, 2.14, 10.46], [3.16, 3.51, 3.28], [3.91, 1.7, 0.87], [6.52, 7.22, 3.76]]}}, "density": {"method": "The volume that VASP's r²SCAN+rVV10 gave after the learned potential's quench.", "known_error": "It was 4% from the measured density (root mean square) in 45 oxide glasses and dense films.", "g_per_cm3": 2.64}, "thermal_conductivity": {"method": "Calculated by the harmonic theory of Allen and Feldman, in r²SCAN+rVV10 without spin, by our plane-wave PAW DFT code. That relaxed the cell's atoms again at its volume, to 0.003 eV/Å, and found its force constants by perturbation theory, at 500 eV and Γ. They were interpolated to 4×4×4 wavevectors, with the long-ranged forces of the Born charges. A mode's diffusivity sums its couplings to the others by the heat flux, and we gave that sum's delta function a Gaussian's standard deviation of 1.5 meV, which is four spacings of the lower half of the modes. The modes have Bose–Einstein statistics, and the structure is frozen at every temperature. Anharmonicity, the long free paths of sound waves, any electrons' heat and a film's interfaces are left out.", "known_error": "It usually reads low, and it failed its check on films. For about 55 bulk oxide glasses at room temperature, it gave a median 0.8 of the measured value, and 0.65 to 1.1 for eight in ten. About a quarter of those were measured as diffusivities, which we multiplied by our own heat capacities. For 19 oxide and nitride films the median was 0.8 too, but that range was 0.5 to 1.6, and it predicted the changes between one laboratory's films no better than assuming none. In–Zn and In–Ga–Zn oxides read 0.45 to 0.75, and no oxide of Hf or Zr could be checked. Other temperatures are nearly unchecked, and the cold values can be much lower still, as Si₃N₄'s was at 100 K.", "at_300_k_w_per_m_k": 0.743, "along_x_y_and_z_at_300_k_w_per_m_k": [0.777, 0.778, 0.674], "by_temperature_w_per_m_k": {"100 K": 0.395, "150 K": 0.531, "200 K": 0.625, "250 K": 0.692, "300 K": 0.743, "400 K": 0.813, "500 K": 0.857, "600 K": 0.886}}, "dielectric_response": {"method": "Perturbation theory in r²SCAN+rVV10 by our DFT code, on a shifted 2×2×2 mesh, with the ions' part from the harmonic modes at Γ. One soft mode can dominate that part in a cell.", "known_error": "These weren't themselves checked against measurements. In 356 oxide cells both constants were a median 2% above those of a method in VASP, whose static constant erred by about 25% against measured oxides. That one was 1.6 to 1.8 times too high for five of nine films with much La or Zr, and only 0.4 to 0.6 of the four highest measured constants, those of Nb₂O₅, SrTa₂O₆, LaLuO₃ and a bismuth borate.", "electronic_dielectric_constant": 2.33, "static_dielectric_constant": 5.19, "mean_born_charges_e": {"B": 2.18, "La": 3.7, "O": -1.68, "Si": 3.26}}, "run_times": ["r²SCAN+rVV10 relaxation, perturbation theory with a field and Allen–Feldman sums in our DFT code (97 atoms): 350 s on 16 vCPUs (AMD EPYC)."]}